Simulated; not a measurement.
{"formula": "LaIrIn2", "space_group": "Cmcm", "property": "phonon-limited electrical resistivity", "method": {"name": "An attempt at harmonic phonons and their coupling to the electrons by linear response in r²SCAN, without spin–orbit coupling", "program": "dft", "known_error": "In our tests, several metals that have been made had an imaginary phonon in PBEsol, and of the 48 that didn't, three had one in r²SCAN."}, "values": {"resistivity_300K_microohm_cm": null}, "structure": {"cell": {"a": 4.465, "b": 10.285, "c": 8.14}, "sites": [["La", "4c", 0, 0.0648, 0.25], ["Ir", "4c", 0, 0.7865, 0.25], ["In", "8f", 0, 0.3504, 0.051]], "relaxed_in": "r²SCAN", "starting_structure": "a calculated one from the Materials Project"}, "ground_state": {"method": "r²SCAN", "program": "dft", "energy_above_hull_meV_per_atom": 0, "magnetic_order": "none"}, "notes_on_the_results": {"notes": ["No value is given. In r²SCAN it has an imaginary harmonic phonon, of 2.2i meV at q = (0, 1, 0) in the reciprocal axes of the cell that is given. The crystal may distort, or be held by its atoms' own motion, or the functional may be wrong. A mode this small can also come from too few k-points. In that phonon, La has 38% of the atoms' mean square displacement, Ir 33% and In 29%. That displacement is 100% along a. La moves almost rigidly with its nearest neighbours (Ir). Spin–orbit coupling is left out, which may matter with Ir."]}, "run_times": {"this_property": ["r²SCAN single point, 2 runs (8 atoms): 5 s (75 k-points) and 23 s (480 k-points) on 4 vCPUs.", "r²SCAN relaxation (8 atoms, 240 k-points, 2 steps): 18 s on 4 vCPUs (Intel Xeon 6975P-C).", "r²SCAN DFPT electron–phonon coupling with its ground state, Boltzmann resistivity and Eliashberg equations, completed despite an imaginary phonon (8 atoms, 324 k-points, 12-point q-mesh, 6,144-point fine k- and q-mesh): 59 min on 60 vCPUs (Intel Xeon).", "Together these used 59 vCPU-hours."]}}